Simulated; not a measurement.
{"formula": "Li4CoSnO6", "space_group": "C2", "property": "band gap", "method": {"name": "HSE06, without phonons or spin–orbit coupling, but for the values that name the coupling", "program": "dft", "known_error": "In our tests on 44 magnetic insulators of 3d metals, HSE06 missed the measured gap, mostly an edge of absorption, by 0.7 eV on average, and was usually too wide."}, "notes": ["Whether the gap is direct is judged in the zone of the magnetic cell, which is twice as large as the crystal's primitive cell and folds its bands.", "Excitations within a partly filled d shell can absorb light far below this gap.", "That is with the moments along c, and is only an estimate, since a magnet's band edges may be other states in the two methods.", "The remaining notes are on the crystal's structure and ground state.", "r²SCAN+U can choose the wrong magnetic order, or give one to a crystal that really has none."], "structure": {"cell": {"a": 5.081, "b": 8.876, "c": 5.049, "beta": 108.68}, "sites": [["Li", "2a", 0, 0, 0], ["Li", "2a", 0, 0.3223, 0], ["Li", "2a", 0, 0.6233, 0], ["Li", "2b", 0, 0.1513, 0.5], ["Co", "2b", 0, 0.4843, 0.5], ["Sn", "2b", 0, 0.8167, 0.5], ["O", "4c", 0.2205, 0.64, 0.7307], ["O", "4c", 0.2351, 0.4801, 0.2745], ["O", "4c", 0.2307, 0.3353, 0.7285]], "relaxed_in": "r²SCAN+U (U = 2.3 eV on Co)", "starting_structure": "a calculated one from the Open Quantum Materials Database"}, "values": {"band_gap_eV": 3.16, "gap_type": "indirect", "least_direct_gap_eV": 3.3, "band_gap_with_spin_orbit_eV": 3.14, "sizes_of_the_largest_moments_within_atomic_spheres_μB": {"Co": 1.07}}, "ground_state": {"method": "r²SCAN+U", "program": "dft", "energy_above_hull_meV_per_atom": 19, "band_gap_eV": 1.99, "band_gap_with_spin_orbit_eV": 1.98, "magnetic_order": "antiferromagnetic"}, "notes_on_the_results": {"notes": ["The gap with spin–orbit coupling is HSE06's, less the 0.02 eV that the coupling takes from the gap in r²SCAN+U on this structure."]}, "run_times": {"this_property": ["HSE06 single point with band energies (24 atoms, 32 k-points, bands at 6 k-points, spin-polarised): 2.0 min on 16 vCPUs (Intel Xeon)."]}}